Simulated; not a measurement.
{"formula": "CrPO4", "space_group": "Cmcm", "property": "magnetic ground state among collinear orders", "method": {"name": "r²SCAN+U (U = 1 eV on Cr)", "program": "dft", "known_error": "On oxides and halides with a U in our tests, it told rightly whether a magnet has a net moment or is an antiferromagnet in 158 of 184, missed measured ordered moments by 0.3 μB on average, and gave an order to 10 of 11 that really have none."}, "notes": ["The moments are spins alone, and a site's is that within a sphere whose radius is about 0.4 of its atom's shortest bond.", "In our tests on oxides, the gap in r²SCAN with a U missed measured ones by 0.5 eV on average, and was about as often too wide as too narrow."], "caution": "Some of these results are doubtful; see the notes after them.", "structure": {"cell": {"a": 5.174, "b": 7.778, "c": 6.166}, "sites": [["Cr", "4a", 0, 0, 0], ["P", "4c", 0, 0.3498, 0.25], ["O", "8f", 0, 0.2462, 0.0437], ["O", "8g", 0.2462, 0.4699, 0.25]], "relaxed_in": "r²SCAN+U (U = 1 eV on Cr)", "starting_structure": "a calculated one from the Materials Project"}, "values": {"magnetic_order": "antiferromagnetic", "kind_of_order_is_decided_in_this_method": true, "net_moment_μB_per_formula_unit": 0.0, "site_moments_μB": {"Cr": [2.41, -2.41]}, "list_of_orders": [{"order": "the ground state's order (spins opposed in all of the Cr–Cr pairs at 3.08 Å and half at 4.67 Å)", "energy_meV_per_magnetic_atom": -7.1}, {"order": "spins opposed in all of the Cr–Cr pairs at 3.08 Å and none at 4.67 Å", "energy_meV_per_magnetic_atom": -6.9}, {"order": "spins opposed in all of the Cr–Cr pairs at 3.08 Å and all at 4.67 Å", "energy_meV_per_magnetic_atom": -4.9}, {"order": "spins opposed in half of the Cr–Cr pairs at 3.08 Å and half at 4.67 Å", "energy_meV_per_magnetic_atom": -4.8}, {"order": "parallel spins", "energy_meV_per_magnetic_atom": 0}]}, "measured": ["The measured magnetic order is antiferromagnetic, in a spiral pattern (Attfield et al., Journal of Solid State Chemistry, 1985).", "The measured ordered moment of its Cr atoms is 2.55 ± 0.1 μB, at 5 K, by neutron diffraction, on a powder (Attfield et al., Journal of Solid State Chemistry, 1985).", "A real order can be non-collinear, or repeat over a longer distance than any of the few arrangements that are calculated.", "An ordered moment that is measured by neutrons includes the orbital part, and in an antiferromagnet is lowered by zero-point fluctuations of the spins, while a calculated one is the spin within a sphere."], "ground_state": {"method": "r²SCAN+U", "program": "dft", "energy_above_hull_meV_per_atom": 0}, "notes_on_the_results": {"notes": ["By their coarse meshes of k-points, the list's energies can be several meV off.", "Spins are opposed in all of the Cr–Cr pairs at 3.08 Å. The spins form alternating (112) layers, 2.5 Å apart.", "This is the lowest state found from ten collinear starts. The list's distances and energies, per Cr, are from rougher runs with fewer k-points, on the structure relaxed from parallel spins. With the full k-points, and relaxed only where that promised a gain, this state lies 7.1 meV per Cr below parallel spins. The list leaves out further states, from −3.9 up."]}}